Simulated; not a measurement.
{"formula": "Hf2VSi2", "space_group": "P4/mbm", "property": "orbital make-up of the electronic states", "method": {"name": "r²SCAN, with Löwdin's projections of the states", "program": "our DFT code", "known_error": "In our tests on 61 crystals, our DFT code and VASP agreed within 0.05 eV on a centre and 1 point on a share nine times in ten, but another choice of orbitals often changes a share by 10 to 60% of itself, and typically moves a centre by 0.1 eV, or by 0.3 for an early metal's d and 0.7 for a metal's p."}, "notes": ["Our DFT code projects the states on free atoms' orbitals, made orthogonal by Löwdin's method, and our own script averages over energy, so counts and shares are approximate.", "A shell's centre is the mean energy of the middle 80% of its filled states, over all its element's atoms, and its marks are the means around their 10% and 90% points. Its count includes its share of the bonds, so a formally empty shell has one too.", "Energies are from the Fermi level, and states are counted down to −17 eV. A shell may have gaps between its marks, so its centre is a mean and needn't be a level. Weight in a distant band can pull a mark far out, and the centre too.", "Densities of states are of both spins, and are converged to about 5%, except beside narrow peaks and in dips. Those at the Fermi level are averaged over about 0.1 eV, so beside a steep edge they take in its tail.", "The rest of the states lies in shells that aren't named, such as most elements' outer s, or in no orbital, as between the atoms. Most metals' empty p shells aren't projected on, so their neighbours' counts and shares take in part of that weight.", "These states are calculated without spin–orbit coupling, which would split Hf 5d.", "The remaining notes are on the crystal's structure and ground state.", "A non-collinear magnetic order, of which none was calculated, may be lower."], "caution": "The crystal's structure or ground state is in some doubt; see the notes after the results.", "values": {"filled_shells": {"Hf 5d": {"electrons_per_atom": 3.3, "centre_eV": -2.57, "lower_mark_eV": -6.9, "upper_mark_eV": -0.6}, "V 3d": {"electrons_per_atom": 3.9, "centre_eV": -1.39, "lower_mark_eV": -3.6, "upper_mark_eV": -0.4}, "Si 3p": {"electrons_per_atom": 3.0, "centre_eV": -3.57, "lower_mark_eV": -6.8, "upper_mark_eV": -1.6}}, "states_at_the_fermi_level_per_eV_per_atom": 0.44, "mean_states_per_eV_per_atom_in_ranges_from_the_fermi_level": {"−1.5 to 0 eV": 0.71, "−0.3 to 0 eV": 0.51, "0 to 0.3 eV": 0.45, "0 to 1.5 eV": 0.57}, "shares_at_the_fermi_level_percent": {"V 3d": 45, "Hf 5d": 43, "Si 3p": 6, "the rest": 6}, "states_at_the_fermi_level_per_eV_per_atom_of_its_element": {"Hf 5d": 0.47, "V 3d": 0.99, "Si 3p": 0.061}}, "structure": {"cell": {"a": 6.616, "c": 3.761}, "sites": [["Hf", "4g", 0.1744, 0.6744, 0], ["V", "2b", 0, 0, 0.5], ["Si", "4h", 0.3715, 0.8715, 0.5]], "relaxed_in": "r²SCAN", "starting_structure": "a calculated one from the Alexandria database"}, "ground_state": {"method": "r²SCAN", "program": "our DFT code", "energy_above_hull_meV_per_atom": 37, "magnetic_order": "antiferromagnetic"}, "notes_on_the_results": {"notes": ["Within 1.5 eV of the Fermi level the density of states, per eV and atom and averaged over about 0.1 eV, is highest (1.10) at the upper end of that range. Within 1.5 eV of the Fermi level it is lowest (0.39) at −0.40 eV.", "The remaining notes are on the crystal's structure and ground state.", "Only some starts reach its moments, and DFT often gives such a metal moments that the real one lacks, so this one's may not be real."]}, "run_times": {"this_property": ["Our DFT code, r²SCAN single point with density of states (20 atoms, 6×6×6 k-mesh, 11×11×11 k-mesh for the density of states, spin-polarised): 2.6 min on 16 vCPUs (AMD EPYC)."]}}